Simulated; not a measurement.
{"formula": "KVF3", "space_group": "Pm-3m", "property": "altermagnetism and spin splitting", "method": {"name": "r²SCAN+U (U = 1 eV on V)", "program": "dft", "known_error": "Its classing of a given order agreed with a second analysis for all 137 antiferromagnets in our tests, so it is as sure as the calculated order and structure."}, "notes": ["In the calculated order, spins are opposed in all of the V–V pairs at 4.14 Å and in none at 5.85 Å. The real crystal's pattern can be another.", "The remaining notes are on the crystal's structure and ground state.", "In our tests on five chlorides and bromides, the gap in r²SCAN with a U was up to 1.5 eV too narrow. We have tested no fluoride, whose gap may be several eV too narrow.", "r²SCAN+U can choose the wrong magnetic order, or give one to a crystal that really has none."], "values": {"is_altermagnet": false, "largest_spin_moment_within_a_sphere_μB": 2.26}, "structure": {"cell": {"a": 4.138}, "sites": [["K", "1a", 0, 0, 0], ["V", "1b", 0.5, 0.5, 0.5], ["F", "3c", 0, 0.5, 0.5]], "relaxed_in": "r²SCAN+U (U = 1 eV on V)", "starting_structure": "a measured one from the Crystallography Open Database"}, "ground_state": {"method": "r²SCAN+U", "program": "dft", "energy_above_hull_meV_per_atom": 0, "magnetic_order": "antiferromagnetic"}, "notes_on_the_results": {"notes": ["It isn't an altermagnet, since a translation takes one spin's atoms to the other's, which makes the two spins' bands the same at every k-point. None of the orders that were searched is one."]}}